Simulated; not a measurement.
{"formula": "Ba6Sc2Al4O15", "space_group": "P2/c", "property": "point defect", "of": {"defect": "Si on Al's site", "site": ["Al", "4g", 0.2226, 0.2581, 0.7715]}, "method": {"name": "HSE06 supercell at one k-point, with the atoms held where r²SCAN left them after a search in PBEsol, and corrected for its size", "program": "VASP 6.6.1, with our DFT code for the band gap and the permittivities, and pydefect 0.10.1 for the correction"}, "notes": ["Only the nearest neighbours are listed, so longer bonds may be left out.", "The remaining notes are on the crystal's structure and ground state.", "The gap in r²SCAN is typically 20 to 30% too narrow, by our tests."], "caution": "Some of these results are doubtful; see the notes after them.", "structure": {"cell": {"a": 7.756, "b": 5.769, "c": 18.067, "beta": 92.02}, "sites": [["Ba", "2e", 0, 0.2347, 0.25], ["Ba", "2f", 0.5, 0.1926, 0.25], ["Ba", "4g", 0.0276, 0.2475, 0.5884], ["Ba", "4g", 0.4987, 0.2533, 0.5806], ["Sc", "4g", 0.2515, 0.2496, 0.4114], ["Al", "4g", 0.2226, 0.2581, 0.7715], ["Al", "4g", 0.2492, 0.2485, 0.0535], ["O", "2e", 0, 0.7205, 0.25], ["O", "4g", 0.0563, 0.2597, 0.1037], ["O", "4g", 0.2366, 0.0038, 0.4965], ["O", "4g", 0.238, 0.4933, 0.9923], ["O", "4g", 0.2444, 0.023, 0.8347], ["O", "4g", 0.2658, 0.4843, 0.3213], ["O", "4g", 0.3174, 0.1839, 0.6902], ["O", "4g", 0.4674, 0.251, 0.0889]], "relaxed_in": "r²SCAN", "starting_structure": "a guess, made by putting other elements into another crystal's structure, and relaxing or resizing it with learned potentials"}, "values": {"host_band_gap_eV": 5.37, "stable_charges": null, "transition_levels": [{"charges": "+1/-1", "above_valence_band_eV": null, "below_conduction_band_eV": null}]}, "ground_state": {"method": "r²SCAN", "program": "our DFT code", "energy_above_hull_meV_per_atom": 0, "magnetic_order": "none"}, "notes_on_the_results": {"notes": ["Charges from +1 to −1 were calculated, in a supercell of 108 atoms whose images lie 9.7 Å apart. There, at one mean-value k-point, away from Γ, VASP relaxed 13 defect structures with PBEsol, and then, with r²SCAN, the best at each charge that the defect held. A relaxation stops, often at its first step in the second functional, once it is predicted to gain under 4 meV more in the first or 8 meV in the second, and that gain is counted. One that runs out of steps may have up to 50 meV left. The size correction (after Kumagai and Oba) uses a static permittivity of 15 to 23 by axis. Of two sites it is on the one that is lowest at a charge of +1, by 0.11 eV in PBEsol. Its other charges were started only there, and on another site its levels may differ.", "VASP then ran HSE06 on two of the defect's structures and on the perfect cell, with the atoms held. Those are the states that were stable in r²SCAN or might become so, and the hybrid hasn't tested any other charge. The valence-band top is the perfect cell's highest level, moved by r²SCAN's step from its k-point to the true top, and the gap of 5.4 eV is HSE06's by our DFT code.", "The study in r²SCAN has these doubts. At a charge of −1, but for the move of the conduction-band bottom to HSE06's, electrons are bound hardly more deeply than in the perfect crystal, if at all, and may lie on the host. So that charge isn't counted. Whether a charge more negative than 0 is stable isn't known, since that turns on an energy that this method can't give. The hybrid ran only on its structures, so a level beside a charge of −1 isn't settled here either.", "As the Fermi level rises through the gap, the defect's charge seems to go from +1 to −1. (+1/−1) isn't settled: at a charge of 0, the search for a trapped electron found only one that has at most a quarter of its orbital on any one atom, and whose depth this method can't give. Such a carrier can still be a small polaron that one atom shares with its neighbours. By r²SCAN or r²SCAN+rVV10, with the self-interaction taken out, most that we examined had over two thirds of their orbital on seven atoms. Whatever that state's energy, the charges +1 and −1 cross 4.88 eV above the valence-band top and 0.49 eV below the conduction-band bottom, so the donor level is at least that deep. The charge of −1 may not be stable at all, since the state at a charge of 0 may lie lower.", "Counting from the valence-band top, the study from r²SCAN's energies, in the same gap, has (+1/−1) unsettled at 4.82 eV. Not all of that study's levels are settled.", "At a charge of +1, it has 4 O at 1.60 to 1.65 Å, where Al had 4 O at 1.72 to 1.78 Å. At a charge of −1, it has 3 O at 1.72 Å, where Al had 4 O at 1.72 to 1.78 Å (of which 1 O is now 2.93 Å away), and one O atom has moved 1.7 Å away from the defect's site.", "HSE06 often makes so wide a gap too narrow, by a few tenths of an eV or, in the widest, by over 2 eV, so levels may lie further from one edge or both than is given, and one just inside the true gap may be missed."], "on_the_method": {"known_error": "Twenty donors' levels were 0.13 eV from measured ones on average, but the eight deeper than 0.1 eV were 0.3 off and the worst 1.2."}}, "run_times": {"this_property": ["Our DFT code, r²SCAN single point (54 atoms, 12 k-points): 7 s on 16 vCPUs (AMD EPYC).", "Our DFT code, HSE06 single point with band energies (54 atoms, 8 k-points, bands at 1 k-point): 4.2 min on 32 vCPUs (Intel Xeon).", "Our DFT code, r²SCAN single point with band energies (54 atoms, 30 k-points, bands at 4 k-points): 17 s on 16 vCPUs (Intel Xeon).", "Our DFT code, r²SCAN DFPT Γ-point phonons, permittivity and Born charges with their ground state (54 atoms, 12 k-points, further k-points of its own for the field's response): 2.6 min on 16 vCPUs (AMD EPYC).", "pydefect, finite-size charge corrections, 18 runs: 2 to 7 s each on 4 vCPUs (AMD EPYC), summing to 54 s.", "Its runs, timed or not, include those on the perfect crystal, and the semilocal search for the defect's structures."]}}